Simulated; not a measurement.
{"formula": "BiInTe2", "space_group": "R3m", "property": "doping limits", "method": {"name": "r²SCAN+rVV10 supercells of the charged native defects, at one k-point, corrected for their size, and set against HSE06's band edges", "program": "VASP 6.6.1, with our DFT code for the band edges and the permittivity, and pydefect 0.10.1 for the correction", "known_error": "Where two crystals' limits differed by 0.75 eV or more, the one with the lower value had reached the higher measured carrier density in 26 of 26 p-type pairs, mostly against three oxides, and 36 of 47 n-type ones, and in wide gaps the limits can be too hopeful by 0.7 eV or more."}, "notes": ["A limit is the Fermi level at which the first of these native defects costs nothing, and says nothing of whether a dopant dissolves or is shallow."], "caution": "Some of these results are doubtful; see the notes after them.", "structure": {"cell": {"a": 4.412, "c": 24.324}, "sites": [["Bi", "3a", 0, 0, 0], ["In", "3a", 0, 0, 0.1724], ["Te", "3a", 0, 0, 0.4075], ["Te", "3a", 0, 0, 0.5879]], "relaxed_in": "r²SCAN+rVV10", "starting_structure": "a calculated one from the Alexandria database"}, "values": {"host_band_gap_eV": 0.15, "p_type_limit_above_valence_band_eV": -0.54, "n_type_limit_below_conduction_band_eV": 0.71, "growth_for_these_limits": "the only one that competing phases leave"}, "ground_state": {"method": "r²SCAN+rVV10", "program": "our DFT code", "energy_above_hull_meV_per_atom": 90, "magnetic_order": "none"}, "notes_on_the_results": {"notes": ["The perfect crystal gains by a distortion that a defect or a carrier set off in another calculation, so it is probably unstable at 0 K, and these numbers are for the undistorted form.", "The limits are from vacancies of Bi, In and Te; interstitial Bi, In and Te; the antisites Te on Bi, Te on In, Bi on In, In on Te, Bi on Te and In on Bi. Net charges are in brackets, with any spin. With its electrons paired, each is taken at its usual charges, or, if it has none, at growing charges of both signs, up to one that is too great for it, and beyond 4 only as far as its ions' full charges lead. Unpaired electrons are tried where one of those states has a level for them. A listed state needn't be the defect's stable one anywhere in the gap, and at a high charge may include carriers that the host traps beside it. The supercell has 48 atoms, and its images lie 12.3 Å apart. There, at one mean-value k-point, away from Γ, VASP relaxed 49 defect structures with PBEsol, and then, with r²SCAN+rVV10, each defect's best at each charge that it held. A relaxation stops, often at its first step in the second functional, once it is predicted to gain under 4 meV more in the first or 8 meV in the second, and that gain is counted. One that runs out of steps may have up to 50 meV left. The size correction (after Kumagai and Oba) uses a static permittivity of 74 to 154 by axis, from our DFT code's perturbation theory with r²SCAN. That functional gives this crystal next to no gap, so the permittivity is a rough one, from a coarse k-mesh that avoids the points of high symmetry.", "Aligned by the mean electrostatic potential, HSE06's valence-band top lies 0.08 eV below r²SCAN+rVV10's, and its conduction-band bottom 0.10 eV above r²SCAN+rVV10's, whose bands overlap by 0.03 eV with the supercell's settings. Since its bands meet or nearly do, r²SCAN+rVV10's edges needn't be the same states as HSE06's, so whatever rests on them is rough. Spin–orbit coupling is left out, and may narrow that gap by up to about 1 eV. The chemical potentials are bounded by the crystal's competing phases, calculated in our DFT code with r²SCAN+rVV10 at 0 K. Any lower form of its own formula is ignored. These energies put the crystal 90 meV per atom above its competing phases of other formulas, so it is taken as level with them, which narrows the chemical potentials' range or fixes them. No growth is in equilibrium with so unstable a crystal. Its own atoms' chemical potentials are on average 0.09 eV higher than those that are used, and one element's may be many times that, which could shift a limit either way.", "p-type limit: −0.54 eV, counted from the valence-band top into the gap, and so inside the band. Only with the Fermi level there would interstitial In (+) cost nothing. This is with chemical potentials, counted from the elements at 0 K, of −0.04 eV for Bi, −0.46 eV for In and −0.42 eV for Te, in equilibrium with solid Bi₂Te₃ from the Materials Project, solid InTe (structure by analogy) and solid BiInTe from OQMD. The limit depends on how stable solid InTe and solid BiInTe really are, for which only a predicted structure was used.", "In that growth, with the Fermi level at the valence-band top, the formation energies, in the order in which the donors would pin it, are 0.54 eV for interstitial In (+), 1.78 eV for In on Te (3+), 1.42 eV for In on Te (2+, spin 1/2), 1.51 eV for the Te vacancy (2+), 0.98 eV for Te on In (+), 1.07 eV for In on Te (+) and 1.67 eV for Te on Bi (+). Where a defect costs more at a greater charge, by these energies it never takes that charge with the Fermi level in the gap. Interstitial In (+) has 4 Te at 3.04 to 3.46 Å and 3 In at 3.08 to 3.20 Å, and one In atom has moved 1.6 Å away from it.", "n-type limit: 0.71 eV, counted from the conduction-band bottom into the gap. With the Fermi level there, the In vacancy (−) costs nothing. This is in the same growth. The limit depends on how stable solid InTe and solid BiInTe really are, for which only a predicted structure was used.", "In that growth, with the Fermi level at the conduction-band bottom, the formation energies, in the order in which the acceptors would pin it, are −0.71 eV for the In vacancy (−), −0.43 eV for the Bi vacancy (3−), 0.08 eV for Bi on Te (−), 0.46 eV for interstitial Te (2−), 0.68 eV for interstitial Te (−, spin 1/2) and 0.71 eV for In on Te (−). Around the In vacancy (−), its 6 nearest Te (at first 3.24 to 3.49 Å away) move by under 0.05 Å on average.", "Interstitial Bi (5+), interstitial Bi (3+), interstitial Bi (4+), interstitial In (3+), interstitial In (2+), Te on In (3+), Te on In (2+), Bi on In (4+), Bi on In (2+) and Bi on In (3+) are left out, since each doesn't hold that charge here, and takes electrons from the valence band or from distant atoms. The Te vacancy (2−), the Te vacancy (−), In on Te (3−), In on Te (2−), In on Bi (2−) and In on Bi (−) are left out, since each doesn't hold that charge here, and gives electrons to the conduction band or to distant atoms. Whether a defect holds a charge was tested only in PBEsol or r²SCAN, so a state that is left out might be held with the Fermi level between r²SCAN's band edge and HSE06's. The p-type limit lies beyond r²SCAN's own band edge, so such a state could pin the Fermi level sooner. A hole or an electron in a wide orbital that is made of a band's own states is taken to move with that band's edge from r²SCAN to HSE06. The formation energies above include that change, which is 0.16 eV for In on Te (3+) and 0.08 eV for In on Te (2+, spin 1/2).", "The remaining notes are on the crystal's structure and ground state.", "Another structure of this formula, one built by analogy with a form of TlBiTe₂, in space group R-3m, lies 45 meV per atom below the crystal.", "The ground state's bands, in r²SCAN+rVV10, touch or overlap only slightly, and that functional can close a real gap."]}, "run_times": {"this_property": ["Our DFT code, r²SCAN single point, 2 runs (4 atoms): 5 s (75 k-points) and 28 s (1,728 k-points) on 4 vCPUs (AMD EPYC).", "Our DFT code, r²SCAN single point with band energies, 3 runs (4 atoms): from 10 s (392 k-points, bands at 11 k-points) to 20 s (392 k-points, bands at 181 k-points) on 4 vCPUs, summing to 42 s.", "Our DFT code, r²SCAN single point with band energies (4 atoms, 392 k-points, bands at 612 k-points): 17 s on 16 vCPUs (AMD EPYC).", "Our DFT code, HSE06 single point with band energies, 3 runs (4 atoms, 108 k-points): from 23 s (bands at 3 k-points) to 55 s (bands at 6 k-points) on 16 vCPUs (Intel Xeon), summing to 1.9 min.", "Our DFT code, r²SCAN DFPT permittivity and Born charges with their ground state (4 atoms, 64 k-points): 2.5 min on 4 vCPUs (Intel Xeon).", "Our DFT code, r²SCAN DFPT Γ-point phonons with their ground state (4 atoms, 64 k-points): 5.5 min on 4 vCPUs (Intel Xeon).", "pydefect, finite-size charge corrections, 64 runs: 2 to 4 s each on 4 vCPUs, summing to 2.5 min.", "Its runs, timed or not, include those on the perfect crystal, and any on an element, but not those behind its hull of competing phases."]}}